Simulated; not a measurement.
{"formula": "Sr3V2O3S4", "space_group": "P6_3", "property": "magnetocrystalline anisotropy and orbital moments", "method": {"name": "r²SCAN with spin–orbit coupling, by second variation with a local stand-in for r²SCAN's exchange–correlation kernel in the spins' response", "program": "dft", "known_error": "On insulators with first-row d³ or high-spin d⁵ ions in our tests, it missed the measured anisotropy by up to 0.35 meV per magnetic atom."}, "notes": ["These values belong to the calculated collinear order, which may well not be the real one, and another order would have others.", "The finest k-mesh has 768 points, with 255 empty bands and a smearing of 0.1 eV.", "An element's sites are numbered as they come in the structure.", "The remaining notes are on the crystal's structure and ground state.", "r²SCAN can choose the wrong magnetic order, or give one to a crystal that really has none."], "caution": "Some of these results are doubtful; see the notes after them.", "structure": {"cell": {"a": 9.676, "c": 5.894}, "sites": [["Sr", "6c", 0.0643, 0.378, 0], ["V", "2a", 0, 0, 0.2733], ["V", "2b", "1/3", "2/3", 0.6319], ["O", "6c", 0.1491, 0.6109, 0.7332], ["S", "2b", "1/3", "2/3", 0.256], ["S", "6c", 0.0357, 0.2198, 0.5238]], "relaxed_in": "r²SCAN", "starting_structure": "a guess, made by putting other elements into another crystal's structure, and relaxing or resizing it with learned potentials"}, "values": {"anisotropy_constant_MJ_per_m3": null}, "ground_state": {"method": "r²SCAN", "program": "dft", "energy_above_hull_meV_per_atom": 0, "magnetic_order": "ferromagnetic", "kind_of_order_is_decided_in_this_method": false}, "notes_on_the_results": {"notes": ["None of the figures below is given as a value, since r²SCAN loses the gap that the crystal has in its ground state.", "Spin–orbit coupling is added to the collinear state by second variation. In r²SCAN the spin moments within atomic spheres are V1 1.74, S2 −0.03 μB. The net spin moment gives μ₀M = 0.10 T.", "The easiest direction comes out as c. Spins along [1 0.96 0] cost 0.212 meV per magnetic atom more, and along [−0.88 1 0], the hardest, 0.219. The barrier between the first two is K = 0.142 MJ/m³, to within about 0.004 from the k-points and their smearing. The order has less symmetry than the crystal, and these directions are for one of its domains.", "Orbital moments within atomic spheres, in second variation, with the spins along c and then along [1 0.96 0], and positive where parallel to the atom's spin: V1 −0.045 and −0.022 μB.", "The remaining notes are on the crystal's structure and ground state.", "The magnetic order is undecided, since the lowest states are too close to rank with confidence.", "A distortion to a lower symmetry shifts atoms by up to 0.01 Å, which is averaged out in the structure that is given.", "Without a U, the gap in r²SCAN of a compound with moments on an open d shell can be several times too narrow."]}, "run_times": {"this_property": ["r²SCAN single point with force-theorem magnetic anisotropy, 3 runs (24 atoms, spin-polarised): from 2.7 min (45 k-points) to 27 min (96 k-points, 768-point k-mesh for the non-self-consistent bands) on 16 vCPUs (AMD EPYC), summing to 36 min.", "pymatgen, Ewald sums of magnetic dipoles: 1 s on 4 vCPUs (AMD EPYC).", "Together these used 9.6 vCPU-hours."]}}